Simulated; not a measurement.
{"formula": "LaAsO4", "space_group": "I4_1/a", "property": "Seebeck coefficient against doping and temperature", "of": {"carriers": "holes"}, "method": {"name": "Boltzmann equation at a constant relaxation time, on r²SCAN's bands with spin–orbit coupling", "program": "The DFT code and BoltzTraP2 26.3.1"}, "notes": ["BoltzTraP2 interpolated the bands from 158 k-points that symmetry leaves distinct, and misses further points near the edges by about 1 meV.", "Each mass is that of one parabolic band with as many holes and the same conductivity or Seebeck coefficient.", "The values without an axis are for grains of all orientations side by side.", "While one sign of carrier conducts, the coefficient depends on how the relaxation time changes with energy, and not on its length. The second set of values has scattering in proportion to the density of states, which in doped crystals missed measurements by more, nearly always falling short, and sometimes had the wrong sign.", "Doping only moves the Fermi level in the static crystal's bands, which is crude at 10²¹ per cm³. Phonon drag and polarons are left out, and whether the crystal can be so doped or so heated isn't calculated.", "The remaining notes are on the crystal's structure and ground state.", "A real form can lie above another if it is made at high pressure or temperature. DFT can also misrank two forms, as r²SCAN puts rutile above anatase, and hcp Co above bcc.", "The gap in r²SCAN is typically 20 to 30% too narrow, by our tests."], "caution": "Some of these results are doubtful; see the notes after them.", "values": {"net_doping_per_cm3": [1e+18, 1e+19, 1e+20, 1e+21], "seebeck_coefficient_microvolt_per_K": {"300 K": [808, 610, 412, 222], "600 K": [881, 683, 485, 287], "900 K": [914, 715, 517, 318]}, "seebeck_coefficient_with_scattering_by_density_of_states_microvolt_per_K": {"300 K": [728, 530, 334, 154], "600 K": [856, 658, 460, 270], "900 K": [917, 719, 520, 326]}, "seebeck_coefficient_by_axis_microvolt_per_K": {"a": {"300 K": [817, 618, 421, 228], "600 K": [878, 680, 482, 283], "900 K": [906, 707, 509, 310]}, "c": {"300 K": [789, 591, 394, 209], "600 K": [888, 690, 492, 297], "900 K": [930, 732, 534, 336]}}, "conductivity_over_relaxation_time_1e18_per_ohm_m_s": {"300 K": [0.0042, 0.042, 0.42, 4.1], "600 K": [0.0034, 0.034, 0.34, 3.3], "900 K": [0.0029, 0.029, 0.29, 2.9]}, "conductivity_over_relaxation_time_by_axis_1e18_per_ohm_m_s": {"a": {"300 K": [0.0043, 0.043, 0.43, 4.4], "600 K": [0.0036, 0.036, 0.36, 3.5], "900 K": [0.003, 0.03, 0.3, 3.0]}, "c": {"300 K": [0.004, 0.04, 0.39, 3.7], "600 K": [0.0031, 0.031, 0.31, 3.0], "900 K": [0.0028, 0.028, 0.28, 2.8]}}, "fermi_level_below_the_valence_band_top_eV": {"300 K": [-0.17, -0.11, -0.05, 0.02], "600 K": [-0.41, -0.29, -0.17, -0.04], "900 K": [-0.66, -0.48, -0.3, -0.12]}, "conductivity_mass_in_electron_masses": {"300 K": [6.7, 6.7, 6.7, 6.8], "600 K": [8.2, 8.2, 8.3, 8.4], "900 K": [9.6, 9.6, 9.6, 9.7]}, "seebeck_mass_in_electron_masses": {"300 K": [11, 11, 11, 12], "600 K": [10, 10, 10, 9.9], "900 K": [8.6, 8.6, 8.6, 8.5]}, "highest_power_factor_over_relaxation_time_1e10_W_per_m_K2_s": {"300 K": 21, "600 K": 28, "900 K": 29}, "doping_at_that_power_factor_per_cm3": {"300 K": 1e+21, "600 K": 1e+21, "900 K": 1e+21}, "seebeck_coefficient_at_that_power_factor_microvolt_per_K": {"300 K": 222, "600 K": 287, "900 K": 318}, "gap_of_these_bands_eV": 4.94}, "structure": {"origin_choice": 2, "cell": {"a": 5.189, "c": 11.881}, "sites": [["La", "4a", 0, 0.25, 0.125], ["As", "4b", 0, 0.25, 0.625], ["O", "16f", 0.129, 0.0061, 0.7014]], "relaxed_in": "r²SCAN", "starting_structure": "a calculated one from the Materials Project"}, "ground_state": {"method": "r²SCAN", "program": "dft", "energy_above_hull_meV_per_atom": 8, "magnetic_order": "none"}, "notes_on_the_results": {"notes": ["The holes are so heavy that they may hop rather than move in bands, which the calculation assumes.", "The bands have a gap of 4.94 eV, against a gap of 4.95 eV without spin–orbit coupling. r²SCAN puts empty f bands too low and filled ones too high, so these results would be unreliable if the narrow f bands of La lay near a band edge, which this calculation doesn't tell.", "Within 0.3 eV of their top, the valence bands have maxima at Γ (one valley), at Γ (one valley, 0.02 eV lower), at a point near k = (0.37, 0.25, 1) (4 valleys, 0.11 eV lower) and at a point near k = (0.15, 0.15, 1) (4 valleys, 0.26 eV lower). Here k is in the reciprocal axes of the conventional cell. Valleys with a barrier of under 15 meV between them count as one.", "The highest power factor is sought among the dopings of 10¹⁷ to 10²¹ per cm³ that give the coefficient the carriers' own sign, and leave the Fermi level within 0.5 eV of the gap. At 300, 600 and 900 K it is still rising at one of those limits.", "The remaining notes are on the crystal's structure and ground state.", "The crystal lies 8 meV per atom above another structure of this formula, one from the Materials Project in space group P2_1/c."], "on_the_method": {"known_error": "In our only tests with gaps over 1 eV in r²SCAN, on three oxides and TiCoSb, whose gaps reach 2.2 eV, it fell short of all 14 measured coefficients, typically by a third."}}, "run_times": {"this_property": ["r²SCAN+SOC single point with band energies, 3 runs (12 atoms, 75 k-points): from 7 s (bands at 3 k-points) to 26 s (bands at 152 k-points) on 16 vCPUs (AMD EPYC), summing to 42 s.", "BoltzTraP2, band interpolation and Boltzmann transport (12 atoms, 21 bands, 158 irreducible k-points): 9 s on 4 vCPUs (Intel Xeon).", "BoltzTraP2, band interpolation and search for valleys (12 atoms, 21 bands, 158 irreducible k-points): 3 s on 4 vCPUs (Intel Xeon).", "Together these used 12 vCPU-minutes."]}}